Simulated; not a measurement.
{"formula": "VGeSb", "space_group": "P4/nmm", "property": "electric field gradients and quadrupole couplings", "method": {"name": "r²SCAN", "program": "dft", "known_error": "In our tests on 74 crystals, 83 quadrupole couplings of various elements lay typically 10% from the measured ones, and within 25% four times in five, though small ones can be far off."}, "notes": ["The gradients are for atoms at rest. Vzz is the tensor's principal value of largest size. A coupling is the size of eQVzz/h, for the isotope's tabulated quadrupole moment Q (Stone, IAEA, INDC(NDS)-0833, 2021).", "Spin–orbit coupling is left out, which can move the gradients at and beside Sb. In our tests it moved some heavy elements' by next to nothing, and Bi's in Bi₂Se₃ by over half."], "caution": "Some of these results are doubtful; see the notes after them.", "values": {"sites": {"V": {"Vzz_1e21_V_per_m2": -4.09, "asymmetry": 0.0, "isotope": "51V", "quadrupole_coupling_size_MHz": 5.14, "highest_NQR_line_MHz": 1.1}, "Ge": {"Vzz_1e21_V_per_m2": -10.7, "asymmetry": 0.0, "isotope": "73Ge", "quadrupole_coupling_size_MHz": 50.9, "highest_NQR_line_MHz": 8.48}, "Sb": {"Vzz_1e21_V_per_m2": 4.59, "asymmetry": 0.0, "Vzz_axis": "along c (towards a neighbouring V)", "isotope": "121Sb", "quadrupole_coupling_size_MHz": 60.3, "highest_NQR_line_MHz": 18.1}}}, "structure": {"origin_choice": 2, "cell": {"a": 3.633, "c": 7.859}, "sites": [["V", "2c", 0.25, 0.25, 0.2437], ["Ge", "2a", 0.75, 0.25, 0], ["Sb", "2c", 0.25, 0.25, 0.6182]], "relaxed_in": "r²SCAN", "starting_structure": "a calculated one from the Alexandria database"}, "ground_state": {"method": "r²SCAN", "program": "dft", "energy_above_hull_meV_per_atom": 60, "magnetic_order": "none"}, "notes_on_the_results": {"notes": ["By Löwdin's projections, Sb's p orbital along the axis of Vzz holds 1.11 electrons, and the two across it 1.14 each on average. These counts move charge from anions to cations, so they compare only between sites with like neighbours, and to about 0.03 electron. In our tests an imbalance of under 0.2 electron followed the gradient poorly.", "At V and Ge, a coarser mesh of k-points may change the gradient by up to a quarter, or by 0.04 × 10²¹ V/m² where it is small."]}, "run_times": {"this_property": ["r²SCAN single point with electric field gradients (6 atoms, 3,584 k-points): 10 s on 16 vCPUs (AMD EPYC).", "r²SCAN single point with electric field gradients (6 atoms, 1,800 k-points): 18 s on 4 vCPUs (AMD EPYC).", "r²SCAN single point (6 atoms, 800 k-points): 15 s on 4 vCPUs (AMD EPYC).", "Together these used 4.9 vCPU-minutes."]}}